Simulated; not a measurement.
{"formula": "Sc6CrRh5", "space_group": "Immm", "property": "Bader charges", "method": {"name": "r²SCAN, with Bader's analysis of the density", "program": "our DFT code", "known_error": "In our tests on over 100 crystals, our DFT code's and VASP's mean charges of an element differed by 0.01 e in the median, and by about 0.3 e at most, in perchlorates, where our DFT code's match a calculation with all the electrons."}, "notes": ["Sites are numbered by element in the order of the structure's list, and are given only where an element's atoms differ by 0.05 e or more.", "A Bader charge is not an oxidation state: in a salt it's usually smaller, and in an alloy it also counts how the atoms share the space.", "Our own script averages the atoms' charges, and gives any maximum of the density on a bond between two like atoms of a non-metal or metalloid to those atoms.", "Electrons between the atoms, as in an electride, count as an atom's unless the density has a maximum there.", "The remaining notes are on the crystal's structure and ground state.", "r²SCAN puts the magnetic metals Cr, Fe and Co too low in energy beside many of their compounds, so one that has been made can seem unstable, most of all where that element is among its competing phases.", "r²SCAN can give a metal moments that are too large, or that the real one lacks, and can choose the wrong order."], "structure": {"cell": {"a": 4.557, "b": 6.503, "c": 13.697}, "sites": [["Sc", "4g", 0, 0.2591, 0], ["Sc", "8l", 0, 0.2454, 0.33], ["Cr", "2b", 0, 0.5, 0.5], ["Rh", "2c", 0.5, 0.5, 0], ["Rh", "4i", 0, 0, 0.1625], ["Rh", "4j", 0.5, 0, 0.332]], "relaxed_in": "r²SCAN", "starting_structure": "a calculated one from the Alexandria database"}, "values": {"mean_charges_e": {"Sc": 1.54, "Cr": -0.35, "Rh": -1.78}, "charges_of_unlike_sites_e": {"Rh1": -1.92, "Rh2": -1.87, "Rh3": -1.61}, "mean_basin_volumes_Å3": {"Sc": 10.4, "Cr": 18.5, "Rh": 24.4}}, "ground_state": {"method": "r²SCAN", "program": "our DFT code", "energy_above_hull_meV_per_atom": 20, "magnetic_order": "antiferromagnetic"}, "run_times": {"this_property": ["Our DFT code, r²SCAN single point with Bader charges (24 atoms, 288 k-points, spin-polarised): 93 s on 16 vCPUs (AMD EPYC)."]}}